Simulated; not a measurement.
{"formula": "SrWO4", "space_group": "I4_1/a", "property": "point defect", "of": {"defect": "Sr on W's site"}, "method": {"name": "r²SCAN supercell at one k-point, searched from several starting structures in PBEsol, relaxed in VASP, given its energies by single points in our DFT code, corrected for its size, and set against HSE06's band edges", "program": "VASP 6.6.1 for the supercells' structures, with our DFT code for their energies, our DFT code for the band edges and the permittivity, and pydefect 0.10.1 for the correction", "known_error": "This sort of defect wasn't checked systematically, but donors' levels deeper than 0.1 eV were 0.4 eV from measured ones on average, and anion vacancies' 0.6 eV, and localised holes were up to 0.8 eV too deep; formation energies were 0.5 eV off for Schottky and Frenkel pairs, nearly all in halides, and a like calculation of neutral oxygen vacancies was 0.8 eV off. All those tests but the oxygen vacancies' had VASP's energies for the supercells, and not our DFT code's. The cells weren't relaxed again in our DFT code, which would usually change the energies only slightly."}, "notes": ["Charges from +2 to −4 were calculated, in a supercell of 60 atoms whose images lie 10.5 Å apart. There, at one k-point, VASP relaxed 24 defect structures with PBEsol, and then, with r²SCAN, the best at each charge that the defect held. A relaxation stops, often at its first step in the second functional, once it is predicted to gain under 4 meV more in the first or 8 meV in the second, and that gain is counted. One that runs out of steps may have up to 50 meV left. The size correction (after Kumagai and Oba) uses a static permittivity of 7.6 to 9.2 by axis.", "The remaining notes are on the crystal's structure and ground state.", "In a wide-gap oxide of Ti, V, Nb, Ta, Mo or W, the gap in r²SCAN is typically 0 to 15% below the measured edge of absorption, by our tests."], "caution": "Some of these results are doubtful; see the notes after them.", "values": {"host_band_gap_eV": 6.05, "stable_charges": null, "transition_levels": [{"charges": "0/-1", "above_valence_band_eV": 2.12, "below_conduction_band_eV": 3.93}, {"charges": "-1/-2", "above_valence_band_eV": null, "below_conduction_band_eV": null}, {"charges": "-2/-3", "above_valence_band_eV": null, "below_conduction_band_eV": null}, {"charges": "-3/-4", "above_valence_band_eV": 3.31, "below_conduction_band_eV": 2.74, "kind": "hole localised at the defect"}], "formation_energy_with_fermi_level_at_valence_band_top_eV": {"0": 5.46, "-1": 7.58, "-2": null, "-3": null, "-4": null}, "formation_energy_with_fermi_level_in_mid_gap_eV": null, "growth_for_these_energies": {"favours_the_defect": "most", "chemical_potentials_from_elements_at_0_K_eV": {"Sr": -5.28, "W": -7.66}, "in_equilibrium_with": ["O₂ gas at 1000 K and 1 bar", "solid Sr₇W₄O₁₉ from the Materials Project"]}, "opposite_growth": {"chemical_potentials_from_elements_at_0_K_eV": {"Sr": -4.73, "W": 0.0}, "in_equilibrium_with": ["solid WO₂ from the Materials Project"], "adds_to_formation_energy_eV": 7.1}, "unpaired_electrons": {"0": 0, "-1": 1, "-2": 0, "-3": 1, "-4": 0}}, "structure": {"origin_choice": 2, "cell": {"a": 5.431, "c": 11.936}, "sites": [["Sr", "4a", 0, 0.25, 0.125], ["W", "4b", 0, 0.25, 0.625], ["O", "16f", 0.1411, 0.015, 0.7076]], "relaxed_in": "r²SCAN", "starting_structure": "a calculated one from the Materials Project"}, "ground_state": {"method": "r²SCAN", "program": "our DFT code", "energy_above_hull_meV_per_atom": 0, "magnetic_order": "none"}, "notes_on_the_results": {"notes": ["Aligned by the mean electrostatic potential, HSE06's valence-band top lies 0.72 eV below r²SCAN's, and its conduction-band bottom 0.44 eV above r²SCAN's, whose gap is 4.89 eV with the supercell's settings. These values leave out spin–orbit coupling, which narrows the ground state's gap by 0.05 eV. Unless it is said below, a deep level stays put while those edges move, so its depth changes by that edge's shift.", "The formation energies and levels are from single points in our DFT code with r²SCAN, at the same k-point, on the structures that VASP relaxed: the perfect cell's and the defect's at charges of +2, +1, 0, −1, −2, −3 and −4, and also as the trapped hole distorts it. The elements' energies are our DFT code's too, as the chemical potentials are. The structures, the spins, the orbitals that decide which states count and the relaxation that follows a capture are VASP's. So are r²SCAN's own gap and band edges above, and the energy by which the perfect crystal traps a carrier, which therefore compares only roughly with the energies here.", "At the level (−3/−4) the hole is localised on a pair of O that were 2.52 Å apart. Its energy is taken from the orbital that it empties, in the distorted cell with that orbital filled, since r²SCAN would spread it out, and moves with the valence-band top from r²SCAN to HSE06.", "At a charge of −4, it has 8 O at 2.38 to 2.83 Å, where W had 4 O at 1.79 Å, and 4 O atoms have moved 0.7 Å away from the defect's site. At a charge of −1, with one unpaired electron and 89% of the atoms' spin on two O, it has 6 O at 2.30 to 2.61 Å, where W had 4 O at 1.79 Å, and lies 0.4 Å off the site, and one O atom has moved 2.0 Å off its site. At a charge of 0, it has 6 O at 2.28 to 2.63 Å, where W had 4 O at 1.79 Å, and lies 0.5 Å off the site, and one O atom has moved 2.0 Å off its site. At a charge of −3 the defect has the localised hole. It is shared by two O, which close from 2.52 to 2.18 Å and hold 58% and 31% of its orbital.", "At a charge of −2 it or the atoms near it can rearrange, but the best such structure that was found misses being stable by 0.21 eV where it comes nearest: it has 6 O at 2.32 to 2.66 Å, where W had 4 O at 1.79 Å, and lies 0.3 Å off the site, and one O atom has moved 1.7 Å off its site.", "The following capture's numbers are only for information, and aren't settled, since the energy of one of its two charges isn't. At a charge of −2 the defect can capture a hole from the valence-band top, which frees 3.10 eV. The atoms then move, by 8.0 amu^½ Å in mass-weighted distance, and give 1.19 eV to phonons, so the emission peaks at 1.91 eV. Of that relaxation, 0.39 eV is the correction for the cell's size, mostly for the ions' polarisation beyond it. The motion and its forces are only those within the cell. By the forces that set off that motion, the phonons' mean energy is 31 meV, and so the Huang–Rhys factor is 38. That makes the band 0.46 eV wide at half its height in the cold, and 0.62 eV at 300 K. The two states' parabolas cross 0.77 eV up, which is the classical barrier to capture without light. Any error in HSE06's gap passes into these energies. This capture is at the level (−1/−2), 3.10 eV above the valence-band top and 2.95 eV below the conduction-band bottom. That isn't among the levels above, since the state at a charge of −2 misses being stable by 0.21 eV where it comes nearest. In that state, it has 6 O at 2.32 to 2.66 Å, where W had 4 O at 1.79 Å, and lies 0.3 Å off the site, and one O atom has moved 1.7 Å off its site.", "At a charge of +1, r²SCAN's own state would be stable. It is left out, since this method can't put a further hole's energy on the same footing as the trapped first one's, so the defect may well turn positive.", "These further numbers aren't settled. States at a charge of +2 and +1 aren't counted, since this method can't put a further, loosely held hole on the same footing as the trapped first one. If they are counted, then by r²SCAN's own states, at +2, +1, 0, −1, −2, −3 and −4, without the trapped one, (+2/+1) lies 0.51 eV above the valence-band top, and (+1/0) lies 2.00 eV above the valence-band top.", "The closed shell at a charge of −2 came out unstable beside a stable open one, from whose structure it wasn't started. So a lower form or spin of it may have been missed, and its energy and levels aren't settled. That charge may be the lowest in mid-gap, so the energy there isn't settled. By this method a hole also traps itself in the perfect crystal, by 0.54 eV, so no more than the rest of its depth binds it to the defect.", "These numbers aren't settled, and are only for information. The charges that came out stable are 0, −1, −3 and −4. With the Fermi level at the valence-band top, the formation energy came out at 10.68 eV at a charge of −2.", "O₂ is taken as no richer than at 1000 K and 1 bar, and all else is at 0 K. With the Fermi level near enough to the conduction-band bottom its energy is below zero, so it would form until it had pushed the Fermi level back.", "The size correction reaches 2.7 eV, so the energy at a charge of −4 is less sure. This Sr has no valence electron left to give once the defect's charge is −4, so at 0 the further holes are on the host's atoms, some of which may have formed a new bond. Only the nearest neighbours are listed, so longer bonds may be left out. In such a compound of W, HSE06's gap may be too wide as well as too narrow, and the levels' depths err with it. The edges' error also passes into the formation energies of charged states, and of those with a shallow or localised carrier.", "At one or more charges, the potentials at the distant atoms, on which the correction for the supercell's size is aligned, disagree among themselves. So that correction is unusually uncertain there, and the values that it's likeliest to spoil aren't given."]}, "run_times": {"this_property": ["Our DFT code, r²SCAN single point, 10 runs: from 4 s (12 atoms, 75 k-points) to 4.5 min (60 atoms, 1 k-point, spin-polarised, charged cell) on 4 vCPUs, summing to 14 min.", "Our DFT code, HSE06 single point with band energies (12 atoms, 32 k-points, bands at 1 k-point): 25 s on 16 vCPUs (AMD EPYC).", "Our DFT code, r²SCAN single point with band energies, 2 runs (12 atoms, 128 k-points): 10 s (bands at 4 k-points) and 12 s (bands at 15 k-points) on 4 vCPUs (Intel Xeon).", "Our DFT code, r²SCAN DFPT Γ-point phonons, permittivity and Born charges with their ground state (12 atoms, 75 k-points): 3.2 min on 16 vCPUs (AMD EPYC).", "pydefect, finite-size charge corrections, 35 runs: 2 to 3 s each on 4 vCPUs (AMD EPYC), summing to 80 s.", "Its runs, timed or not, include those on the perfect crystal, and any on an element, but not those behind its hull of competing phases."]}}